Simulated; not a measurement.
{"formula": "NiRh3Ge", "space_group": "Cmcm", "property": "plasma frequency and Fermi velocity", "method": {"name": "r²SCAN", "program": "The DFT code and BoltzTraP2 26.3.1", "known_error": "In our tests on 28 metals, its plasma frequencies missed the measured ones by 13% in the median and were mostly too high, most of all in the magnets Fe and FeSn, at 1.7 and 2.6 times the measured."}, "notes": ["BoltzTraP2 interpolated the bands from 2528 irreducible k-points. The sums over the Fermi surface are at 300 K, without spin–orbit coupling. The plasma frequency is Drude's, unscreened. All electrons are taken to have one mean free path λ, which isn't calculated. Correlations that make electrons heavier are left out.", "These are the figures of the magnetic order that is given, and can change much with that order.", "The remaining notes are on the crystal's structure and ground state.", "r²SCAN can give a metal moments that are too large, or that the real one lacks, and can choose the wrong order."], "structure": {"cell": {"a": 3.959, "b": 16.847, "c": 3.939}, "sites": [["Ni", "4c", 0, 0.1509, 0.25], ["Rh", "4c", 0, 0.5578, 0.25], ["Rh", "4c", 0, 0.7492, 0.25], ["Rh", "4c", 0, 0.9438, 0.25], ["Ge", "4c", 0, 0.3477, 0.25]], "relaxed_in": "r²SCAN", "starting_structure": "a calculated one from the Alexandria database"}, "values": {"plasma_frequency_eV": 3.05, "rms_fermi_velocity_1e5_m_per_s": 2.9, "resistivity_times_mean_free_path_1e-16_ohm_m2": 16.5, "lowest_plasma_frequency_eV": 1.89, "highest_plasma_frequency_eV": 3.58, "resistivity_times_mean_free_path_along_best_axis_1e-16_ohm_m2": 11.9, "resistivity_times_mean_free_path_along_worst_axis_1e-16_ohm_m2": 39.8}, "ground_state": {"method": "r²SCAN", "program": "dft", "energy_above_hull_meV_per_atom": 43, "magnetic_order": "antiferromagnetic"}, "notes_on_the_results": {"notes": ["The plasma frequency is 3.58 eV along c, 3.40 along a and 1.89 along b, with a root mean square of 3.05. On their own k-mesh, these sums have 0.56 states per eV and atom at the Fermi level.", "The resistivity times λ is 11.9 × 10⁻¹⁶ Ω m² along c, 13.7 along a and 39.8 along b, with a harmonic mean of 16.5."]}, "run_times": {"this_property": ["r²SCAN single point with band energies, 25 runs (20 atoms, 360 k-points, spin-polarised): from 73 s (bands at 250 k-points) to 3.0 min (bands at 280 k-points) on 16 vCPUs (Intel Xeon), summing to 51 min.", "BoltzTraP2, band interpolation and Boltzmann transport, 5 runs (20 atoms, 38 bands): from 5 s (70 irreducible k-points) to 40 s (2,528 irreducible k-points) on 4 vCPUs (AMD EPYC), summing to 69 s.", "Together these used 14 vCPU-hours."]}}